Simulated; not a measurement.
{"material": "amorphous SiO₂/largely crystalline HfO₂ with an oxide layer of 75% Ca and 25% V", "family": "dipole layers between amorphous silica and largely crystalline hafnia", "design": {"dopant": "Ca", "codopant": "V", "share": 25}, "added_cations_1e14_per_cm2": {"Ca": 5.44, "V": 1.81}, "method": "Learned potentials made this structure. NEP89 quenched the two films, and PET-MAD relaxed them, and then, with every mass set to 25 u, melted the middle of the stack at 5000 K, held it at 3200 K for 4.5 ps, cooled it to 1400 K in 9 ps and then to 100 K, and relaxed it. r²SCAN at 500 eV (PAW, Γ point, dipole correction) then relaxed it for up to 12 steps, towards 0.12 eV/Å. Atoms tagged 0 stayed where the potentials put them, and those tagged 2 moved as one body. The undoped stacks' and crystalline oxides' values were calculated beforehand in the DFT code, with the same PAW files. A threshold shift is the vacuum step of a blank, which is the same stack with a layer of HfO₂, less this stack's.", "check_against_measurements": "This method missed its check: for six elements, differences between mean shifts were 0.32 V off, where 0.25 was allowed and predicting no change gives 0.44. That supports a large change's direction, and not its size. The other quantities are unchecked. No measured shift was compared for Ca. No measured shift was compared for V.", "limits": "There is no silicon channel, gate metal or fixed charge, and the layer was put at the interface by hand. The potentials have no explicit long-range electrostatics. PET-MAD's energies favour large dipoles more than r²SCAN's do, so it probably exaggerates differences between layers. The slab's free faces can set its gap. The melt's height is fixed by an assumed volume for each oxide, which the added thickness mostly repeats.", "note": "This is one small glass. Its step scatters from glass to glass by 0.6 to 1.2 V, depending on the layer, so only the mean of many is a prediction. A state's shares are as the DFT code divides it among the atoms, and another division would give other shares.", "zero_of_the_shifts": "The blank only adds HfO₂ to HfO₂, which should shift nothing, yet its vacuum step lies 0.26 ± 0.05 V from that of the stack with no layer, for an unknown cause. So the zero of these shifts is unsure by about that much, and those from the blank were mostly more negative than the measured ones.", "threshold_shift_of_all_cells_V": {"mean": -0.585, "standard_error": 0.078, "cells": 127, "mean_from_the_stack_with_no_layer": -0.326}, "r2SCAN": {"vacuum_step_hafnia_less_silica_eV": -1.577, "slab_gap_eV": 2.154, "highest_filled_state_shares": {"O": 0.93, "Si": 0.05, "Hf": 0.0, "Ca": 0.01, "V": 0.0}, "lowest_empty_state_shares": {"O": 0.28, "Si": 0.0, "Hf": 0.06, "Ca": 0.0, "V": 0.66}, "threshold_shift_V": 0.601, "largest_force_left_eV_per_angstrom": 0.097, "dopants": {"Ca": {"effective_coordination_number": 5.04, "oxygen_bond_angstrom": 2.348, "share_of_its_oxygens_on_Si": 0.42, "share_of_its_oxygens_on_Hf": 0.65}, "V": {"effective_coordination_number": 3.82, "oxygen_bond_angstrom": 1.713, "share_of_its_oxygens_on_Si": 0.0, "share_of_its_oxygens_on_Hf": 0.88}}, "Si_O_Si_bridges": 43, "oxygens_on_one_Si": 10, "O_O_bonds": 0}, "structure_from_the_learned_potentials": {"cell_angstrom": [10.5, 10.5, 29.0], "elements": "O O O O O O Si O Si Si Si O O O O O Si Si Si O O O O O O Si Si Si O O O Si O O O O Si O O O O Si O O O O Si Si O O Si Si O O Si O O O O O Si Si Si Si O O O Si O O O Si O O Hf O O Hf O Hf O O O Hf O Hf O O O O Hf O Hf Hf Hf Hf O O O O O O Hf O O O Hf O Hf O O O O Hf O O Hf Hf O O O Hf O O Hf O Hf O O O Hf Hf O O O Hf Hf O O O O Hf O O Ca O O O O V Ca O O O O Ca O V Ca O O Ca Ca", "tags": "1011100110110100010100100110001000010111100100001000111100111110010101012111221222212211122121112112112221111211222212122112211221112212211122211111111111111111111", "positions_angstrom": [[8.002, 2.721, 9.752], [5.072, 6.774, 6.473], [5.345, 6.452, 10.047], [8.486, 4.334, 11.835], [0.889, 6.888, 9.727], [7.881, 7.636, 6.136], [1.552, 8.604, 6.479], [7.697, 7.841, 10.623], [4.151, 5.394, 9.795], [4.148, 9.952, 6.311], [7.207, 9.377, 10.92], [1.776, 0.861, 12.189], [2.979, 3.093, 6.381], [3.897, 10.024, 12.636], [3.766, 5.393, 8.203], [9.77, 1.144, 8.568], [4.413, 2.364, 6.612], [4.348, 8.692, 11.697], [8.202, 1.289, 8.972], [4.382, 4.704, 13.069], [1.189, 4.68, 7.962], [5.832, 3.13, 6.304], [9.845, 1.667, 11.815], [2.469, 7.542, 7.343], [9.342, 5.638, 5.415], [1.994, 7.18, 10.891], [3.37, 0.837, 11.87], [9.357, 4.074, 5.862], [6.7, 7.83, 8.328], [0.802, 9.751, 7.342], [4.338, 3.934, 10.512], [0.252, 5.694, 8.823], [4.373, 0.968, 5.764], [9.897, 6.681, 7.823], [2.63, 5.498, 5.88], [7.566, 5.406, 9.504], [3.447, 0.871, 8.765], [7.71, 9.78, 12.412], [0.521, 10.188, 10.157], [3.968, 2.202, 12.487], [8.537, 0.677, 14.51], [7.42, 2.819, 6.584], [1.883, 1.278, 8.582], [3.367, 3.49, 15.247], [0.444, 3.66, 5.774], [4.423, 2.023, 8.2], [1.805, 4.212, 6.506], [0.62, 0.262, 8.582], [5.599, 9.269, 10.839], [3.784, 10.035, 7.904], [9.432, 7.019, 6.283], [6.34, 7.835, 6.75], [2.991, 8.472, 10.727], [9.986, 4.688, 9.84], [6.858, 6.85, 9.63], [2.915, 5.877, 10.673], [8.34, 2.939, 5.176], [7.462, 1.465, 7.517], [4.445, 7.561, 12.761], [3.732, 0.728, 10.323], [3.615, 3.769, 11.994], [8.438, 4.227, 10.239], [4.164, 4.837, 14.665], [3.541, 6.37, 6.928], [8.438, 3.956, 7.26], [7.685, 0.018, 9.841], [2.795, 9.296, 5.606], [8.859, 9.843, 13.566], [5.598, 9.187, 6.186], [10.296, 9.811, 12.785], [0.24, 7.899, 5.739], [0.283, 0.407, 11.631], [7.785, 3.072, 21.806], [4.057, 4.875, 20.194], [7.986, 0.29, 16.462], [5.596, 4.521, 15.399], [7.784, 10.073, 21.807], [3.946, 1.318, 22.303], [3.697, 8.595, 15.89], [1.281, 6.567, 23.398], [7.828, 1.32, 23.763], [10.313, 6.569, 22.004], [10.312, 3.069, 22.006], [5.114, 2.754, 16.227], [2.576, 4.818, 23.774], [1.281, 3.067, 23.399], [9.146, 1.453, 20.21], [9.817, 6.653, 18.237], [4.138, 0.714, 20.09], [7.828, 4.819, 23.761], [6.536, 3.066, 23.393], [4.353, 0.89, 15.786], [9.198, 4.818, 22.291], [8.163, 6.624, 19.536], [2.992, 4.278, 18.485], [2.736, 9.843, 19.468], [0.135, 1.317, 23.819], [1.476, 4.903, 19.704], [9.794, 0.792, 17.511], [5.389, 1.316, 23.824], [1.131, 1.229, 15.769], [1.702, 2.577, 18.096], [1.282, 10.066, 23.399], [0.134, 4.818, 23.82], [2.535, 6.571, 21.817], [6.656, 5.432, 19.098], [10.249, 4.497, 16.386], [9.463, 8.259, 20.2], [9.365, 10.214, 19.297], [10.311, 10.067, 22.008], [6.322, 9.651, 16.067], [1.885, 7.838, 18.791], [5.059, 10.067, 22.011], [6.535, 6.566, 23.392], [2.576, 1.321, 23.776], [5.388, 8.316, 23.824], [2.559, 7.02, 16.782], [9.198, 1.318, 22.291], [4.637, 3.183, 18.036], [2.533, 3.072, 21.816], [7.786, 6.571, 21.806], [5.034, 6.512, 19.621], [3.322, 6.156, 15.096], [2.576, 8.32, 23.773], [3.948, 8.317, 22.302], [9.096, 5.93, 15.766], [0.649, 6.637, 19.819], [5.388, 4.817, 23.824], [7.828, 8.319, 23.761], [6.97, 1.995, 16.635], [5.832, 9.924, 19.874], [9.581, 7.728, 16.292], [0.134, 8.316, 23.821], [5.059, 3.067, 22.011], [4.723, 9.617, 18.189], [6.535, 10.066, 23.393], [9.199, 8.317, 22.291], [10.335, 3.668, 14.573], [6.593, 8.012, 19.726], [9.29, 3.587, 17.781], [5.06, 6.566, 22.01], [3.946, 4.817, 22.303], [2.533, 10.073, 21.817], [0.99, 7.848, 15.866], [1.714, 2.48, 13.996], [1.62, 5.202, 17.064], [2.467, 10.438, 17.519], [8.696, 9.068, 17.554], [8.831, 8.722, 14.731], [1.156, 1.056, 17.378], [7.377, 2.956, 18.9], [7.25, 0.334, 18.852], [3.977, 6.111, 17.974], [2.027, 3.846, 12.22], [9.321, 5.129, 20.237], [0.174, 5.076, 12.285], [4.09, 8.371, 20.237], [4.683, 9.86, 16.454], [2.596, 8.081, 13.836], [0.859, 0.052, 19.403], [1.271, 7.074, 12.317], [8.624, 2.694, 13.318], [0.061, 3.128, 19.667]]}, "structure_after_r2SCAN": {"cell_angstrom": [10.5, 10.5, 29.0], "elements": "O O O O O O Si O Si Si Si O O O O O Si Si Si O O O O O O Si Si Si O O O Si O O O O Si O O O O Si O O O O Si Si O O Si Si O O Si O O O O O Si Si Si Si O O O Si O O O Si O O Hf O O Hf O Hf O O O Hf O Hf O O O O Hf O Hf Hf Hf Hf O O O O O O Hf O O O Hf O Hf O O O O Hf O O Hf Hf O O O Hf O O Hf O Hf O O O Hf Hf O O O Hf Hf O O O O Hf O O Ca O O O O V Ca O O O O Ca O V Ca O O Ca Ca", "tags": "1011100110110100010100100110001000010111100100001000111100111110010101012111221222212211122121112112112221111211222212122112211221112212211122211111111111111111111", "positions_angstrom": [[8.012, 2.712, 9.76], [5.072, 6.774, 6.473], [5.359, 6.416, 10.037], [8.503, 4.302, 11.838], [0.915, 6.889, 9.687], [7.881, 7.636, 6.136], [1.552, 8.604, 6.479], [7.721, 7.814, 10.592], [4.167, 5.357, 9.783], [4.148, 9.952, 6.311], [7.203, 9.341, 10.867], [1.817, 0.742, 12.189], [2.979, 3.093, 6.381], [3.968, 9.938, 12.623], [3.766, 5.393, 8.203], [9.77, 1.144, 8.568], [4.413, 2.364, 6.612], [4.383, 8.618, 11.665], [8.202, 1.289, 8.972], [4.507, 4.558, 12.994], [1.189, 4.68, 7.962], [5.832, 3.13, 6.304], [9.911, 1.637, 11.841], [2.469, 7.542, 7.343], [9.342, 5.638, 5.415], [1.993, 7.118, 10.872], [3.406, 0.733, 11.859], [9.357, 4.074, 5.862], [6.7, 7.83, 8.328], [0.802, 9.751, 7.342], [4.361, 3.878, 10.451], [0.252, 5.694, 8.823], [4.373, 0.968, 5.764], [9.897, 6.681, 7.823], [2.63, 5.498, 5.88], [7.577, 5.382, 9.495], [3.447, 0.871, 8.765], [7.675, 9.731, 12.369], [0.534, 10.159, 10.135], [4.039, 2.096, 12.438], [8.524, 0.623, 14.416], [7.42, 2.819, 6.584], [1.883, 1.278, 8.582], [3.461, 3.269, 15.152], [0.444, 3.66, 5.774], [4.423, 2.023, 8.2], [1.805, 4.212, 6.506], [0.62, 0.262, 8.582], [5.6, 9.212, 10.768], [3.784, 10.035, 7.904], [9.432, 7.019, 6.283], [6.34, 7.835, 6.75], [2.982, 8.418, 10.76], [9.997, 4.684, 9.845], [6.866, 6.825, 9.613], [2.928, 5.827, 10.663], [8.34, 2.939, 5.176], [7.462, 1.465, 7.517], [4.522, 7.458, 12.692], [3.738, 0.656, 10.307], [3.681, 3.656, 11.94], [8.451, 4.216, 10.244], [4.293, 4.605, 14.594], [3.541, 6.37, 6.928], [8.438, 3.956, 7.26], [7.686, 0.003, 9.819], [2.795, 9.296, 5.606], [8.855, 9.812, 13.478], [5.598, 9.187, 6.186], [10.278, 9.717, 12.699], [0.24, 7.899, 5.739], [0.313, 0.356, 11.615], [7.787, 2.664, 21.577], [4.08, 4.481, 19.977], [7.987, -0.09, 16.308], [5.72, 4.225, 15.301], [7.786, 9.665, 21.578], [3.948, 0.91, 22.074], [3.683, 8.305, 15.759], [1.283, 6.16, 23.169], [7.831, 0.912, 23.534], [10.315, 6.162, 21.775], [10.314, 2.661, 21.777], [5.194, 2.429, 16.076], [2.578, 4.41, 23.545], [1.283, 2.66, 23.17], [9.153, 1.06, 19.989], [9.88, 6.201, 17.941], [4.149, 0.346, 19.906], [7.83, 4.412, 23.532], [6.538, 2.659, 23.164], [4.332, 0.612, 15.631], [9.2, 4.411, 22.062], [8.191, 6.246, 19.249], [3.024, 3.909, 18.252], [2.759, 9.482, 19.271], [0.137, 0.91, 23.59], [1.506, 4.484, 19.496], [9.855, 0.352, 17.292], [5.391, 0.909, 23.595], [1.172, 0.844, 15.509], [1.74, 2.199, 17.842], [1.284, 9.659, 23.17], [0.136, 4.411, 23.591], [2.537, 6.163, 21.588], [6.685, 5.044, 18.885], [10.184, 4.361, 16.325], [9.515, 7.828, 19.972], [9.433, 9.812, 19.101], [10.313, 9.66, 21.779], [6.306, 9.328, 15.853], [1.878, 7.47, 18.632], [5.061, 9.66, 21.782], [6.537, 6.159, 23.163], [2.578, 0.913, 23.546], [5.39, 7.909, 23.595], [2.549, 6.707, 16.655], [9.201, 0.91, 22.062], [4.682, 2.819, 17.874], [2.536, 2.664, 21.587], [7.788, 6.164, 21.577], [5.06, 6.116, 19.422], [3.42, 5.902, 15.005], [2.578, 7.912, 23.544], [3.95, 7.91, 22.072], [8.962, 5.714, 15.542], [0.667, 6.203, 19.635], [5.39, 4.41, 23.595], [7.83, 7.911, 23.532], [6.995, 1.632, 16.522], [5.881, 9.532, 19.669], [9.567, 7.454, 16.068], [0.136, 7.909, 23.592], [5.061, 2.66, 21.782], [4.753, 9.319, 18.002], [6.538, 9.659, 23.164], [9.201, 7.91, 22.062], [10.392, 3.569, 14.507], [6.624, 7.626, 19.51], [9.307, 3.239, 17.606], [5.062, 6.159, 21.78], [3.948, 4.41, 22.074], [2.536, 9.666, 21.588], [0.983, 7.476, 15.661], [1.728, 2.371, 13.954], [1.644, 4.885, 16.893], [2.46, 10.038, 17.311], [8.692, 8.642, 17.444], [8.822, 8.729, 14.702], [1.182, 0.685, 17.12], [7.404, 2.58, 18.754], [7.295, -0.068, 18.638], [3.997, 5.76, 17.789], [2.1, 3.744, 12.183], [9.353, 4.768, 20.001], [0.218, 4.935, 12.292], [4.118, 7.979, 20.009], [4.68, 9.571, 16.274], [2.641, 7.87, 13.764], [0.899, -0.278, 19.238], [1.25, 6.958, 12.282], [8.604, 2.662, 13.325], [0.116, 2.688, 19.449]]}, "run_times": ["melt and quench of 2 cells with the learned potential PET-MAD, 64 runs (163 atoms): 2,409 to 5,309 s each on 4 vCPUs (AMD EPYC, Intel Xeon).", "r²SCAN relaxation, 127 runs (163 atoms): 123 to 1,104 s each on 16 vCPUs (AMD EPYC, Intel Xeon).", "HSE06 single point, 4 runs (163 atoms): 705 to 958 s each on 16 vCPUs (AMD EPYC, Intel Xeon)."]}